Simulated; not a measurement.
{"series": "Core levels of the products of the adsorption of compounds of S on bare RuAl(110)", "what_changes": "the ligands", "about": "These values are gathered from the members' own records, and the series may have further members that aren't given here. A pair of members is compared in the methods that have both. The methods disagree on it if two put it in opposite orders, each by more than any stated margin, and it's otherwise too close to tell if one is within that margin. Signs are counted likewise. A percentage is null where the mean size is within the margin. Agreement between methods doesn't show that they're right.", "quantities": [{"quantity": "shift of the named atom's line from the free molecule's, in eV", "methods_and_checks": ["Plane-wave PAW DFT in VASP 6.6.1, as the difference of total energies with and without a core hole, corrected on a surface for the hole's periodic images. Each functional takes the same structure, which r²SCAN+rVV10 in our DFT code relaxed, mostly from a learned potential's proposal. Each element's binding energies are tied to one measured line, so the functionals' agreement on their size shows little, and it's their changes between members that test them. The runs have a frozen core, and on our test molecules r²SCAN's 2p shifts of Al, Si, P and S were on average 6 to 7% larger than all-electron PySCF's, by up to 0.6 eV, and some metals' were off by as large a share or more. A small shift whose initial- and final-state parts nearly cancel can be off by a larger one. A member with unlike atoms of an element gives the sort that its note names. Unless the quantity names an element, that atom can be of another element from one member to the next, as the one that binds comes first. Outside metals each face has its own zero, its vacuum level, so a change of binding energy between faces includes that of their potentials, and spectra wouldn't show it as it stands. Members can differ in their site and coverage, and their own records have the known errors."], "members": [{"member": "SOCl2", "note": "2p3/2 of Cl, bonded to Al and 2 Ru of the surface; counted from free SOCl2's Cl bonded to S; its sort is unchecked against measurements", "r²SCAN": -2.72, "RPBE": -2.74, "PBEsol": -2.57}, {"member": "SF4", "note": "2p3/2 of S in FS, bonded to F, and to 2 Ru of the surface; counted from free SF4's S bonded to 4 F; its sort is unchecked against measurements", "r²SCAN": -9.66, "RPBE": -9.39, "PBEsol": -9.15}, {"member": "SF6", "note": "2p3/2 of S in F3S, bonded to 3 F, and to Ru of the surface; counted from free SF6's S bonded to 6 F; its sort is unchecked against measurements", "r²SCAN": -8.28, "RPBE": -8.09, "PBEsol": -7.88}], "agreement": {"margin": 0.1, "all methods": {"on_each_member's_sign": {"agree": 3, "disagree": 0}, "on_each_pair's_order": {"agree": 3, "disagree": 0}}, "RPBE against r²SCAN": {"on_each_member's_sign": {"agree": 3, "disagree": 0}, "on_each_pair's_order": {"agree": 3, "disagree": 0}, "mean_difference": 0.147, "mean_absolute_difference_as_percent_of_the_mean_size": 2.3, "mean_absolute_difference_in_changes_between_members_as_percent_of_their_mean_size": 4.2}, "PBEsol against r²SCAN": {"on_each_member's_sign": {"agree": 3, "disagree": 0}, "on_each_pair's_order": {"agree": 3, "disagree": 0}, "mean_difference": 0.353, "mean_absolute_difference_as_percent_of_the_mean_size": 5.1, "mean_absolute_difference_in_changes_between_members_as_percent_of_their_mean_size": 5.2}}}, {"quantity": "S 2p3/2 binding energy from the Fermi level, in eV", "methods_and_checks": ["Plane-wave PAW DFT in VASP 6.6.1, as the difference of total energies with and without a core hole, corrected on a surface for the hole's periodic images. Each functional takes the same structure, which r²SCAN+rVV10 in our DFT code relaxed, mostly from a learned potential's proposal. Each element's binding energies are tied to one measured line, so the functionals' agreement on their size shows little, and it's their changes between members that test them. The runs have a frozen core, and on our test molecules r²SCAN's 2p shifts of Al, Si, P and S were on average 6 to 7% larger than all-electron PySCF's, by up to 0.6 eV, and some metals' were off by as large a share or more. A small shift whose initial- and final-state parts nearly cancel can be off by a larger one. A member with unlike atoms of an element gives the sort that its note names. Unless the quantity names an element, that atom can be of another element from one member to the next, as the one that binds comes first. Outside metals each face has its own zero, its vacuum level, so a change of binding energy between faces includes that of their potentials, and spectra wouldn't show it as it stands. Members can differ in their site and coverage, and their own records have the known errors."], "members": [{"member": "SOCl2", "note": "2p3/2 of S, bonded to 2 Ru and Al of the surface; its sort is unchecked against measurements", "r²SCAN": 161.29, "RPBE": 161.4, "PBEsol": 161.5}, {"member": "SF4", "note": "2p3/2 of S in FS, bonded to F, and to 2 Ru of the surface; its sort is unchecked against measurements", "r²SCAN": 163.0, "RPBE": 163.03, "PBEsol": 163.1}, {"member": "SF6", "note": "2p3/2 of S in F3S, bonded to 3 F, and to Ru of the surface; its sort is unchecked against measurements", "r²SCAN": 167.06, "RPBE": 166.89, "PBEsol": 166.89}], "agreement": {"margin": 0.1, "all methods": {"on_each_member's_sign": {"agree": 3, "disagree": 0}, "on_each_pair's_order": {"agree": 3, "disagree": 0}}, "RPBE against r²SCAN": {"on_each_member's_sign": {"agree": 3, "disagree": 0}, "on_each_pair's_order": {"agree": 3, "disagree": 0}, "mean_difference": -0.01, "mean_absolute_difference_as_percent_of_the_mean_size": 0.1, "mean_absolute_difference_in_changes_between_members_as_percent_of_their_mean_size": 4.9}, "PBEsol against r²SCAN": {"on_each_member's_sign": {"agree": 3, "disagree": 0}, "on_each_pair's_order": {"agree": 3, "disagree": 0}, "mean_difference": 0.0467, "mean_absolute_difference_as_percent_of_the_mean_size": 0.1, "mean_absolute_difference_in_changes_between_members_as_percent_of_their_mean_size": 6.6}}}, {"quantity": "shift from the substrate's own line, of a surface atom that the species has changed, in eV", "methods_and_checks": ["Plane-wave PAW DFT in VASP 6.6.1, as the difference of total energies with and without a core hole, corrected on a surface for the hole's periodic images. Each functional takes the same structure, which r²SCAN+rVV10 in our DFT code relaxed, mostly from a learned potential's proposal. Each element's binding energies are tied to one measured line, so the functionals' agreement on their size shows little, and it's their changes between members that test them. The runs have a frozen core, and on our test molecules r²SCAN's 2p shifts of Al, Si, P and S were on average 6 to 7% larger than all-electron PySCF's, by up to 0.6 eV, and some metals' were off by as large a share or more. A small shift whose initial- and final-state parts nearly cancel can be off by a larger one. A member with unlike atoms of an element gives the sort that its note names. Unless the quantity names an element, that atom can be of another element from one member to the next, as the one that binds comes first. Outside metals each face has its own zero, its vacuum level, so a change of binding energy between faces includes that of their potentials, and spectra wouldn't show it as it stands. Members can differ in their site and coverage, and their own records have the known errors."], "members": [{"member": "SOCl2", "note": "3d5/2 of surface Ru bonded to 6 Al and 4 Ru, and to O of the species; its sort is unchecked against measurements", "r²SCAN": 0.07, "RPBE": 0.04, "PBEsol": 0.06}, {"member": "SF4", "note": "3d5/2 of surface Ru bonded to 6 Al and 4 Ru, and to S of the species; its sort is unchecked against measurements", "r²SCAN": 0.42, "RPBE": 0.38, "PBEsol": 0.39}, {"member": "SF6", "note": "2p3/2 of surface Al bonded to 6 Ru and 2 Al, and to 2 F of the species; its sort is unchecked against measurements", "r²SCAN": 1.42, "RPBE": 1.36, "PBEsol": 1.31}], "agreement": {"margin": 0.1, "all methods": {"on_each_member's_sign": {"agree": 2, "disagree": 0, "too_close_to_tell": 1}, "on_each_pair's_order": {"agree": 3, "disagree": 0}}, "RPBE against r²SCAN": {"on_each_member's_sign": {"agree": 2, "disagree": 0, "too_close_to_tell": 1}, "on_each_pair's_order": {"agree": 3, "disagree": 0}, "mean_difference": -0.0433, "mean_absolute_difference_as_percent_of_the_mean_size": 6.8, "mean_absolute_difference_in_changes_between_members_as_percent_of_their_mean_size": 2.2}, "PBEsol against r²SCAN": {"on_each_member's_sign": {"agree": 2, "disagree": 0, "too_close_to_tell": 1}, "on_each_pair's_order": {"agree": 3, "disagree": 0}, "mean_difference": -0.05, "mean_absolute_difference_as_percent_of_the_mean_size": 7.9, "mean_absolute_difference_in_changes_between_members_as_percent_of_their_mean_size": 7.4}}}, {"quantity": "F 1s binding energy from the Fermi level, in eV", "methods_and_checks": ["Plane-wave PAW DFT in VASP 6.6.1, as the difference of total energies with and without a core hole, corrected on a surface for the hole's periodic images. Each functional takes the same structure, which r²SCAN+rVV10 in our DFT code relaxed, mostly from a learned potential's proposal. Each element's binding energies are tied to one measured line, so the functionals' agreement on their size shows little, and it's their changes between members that test them. The runs have a frozen core, and on our test molecules r²SCAN's 2p shifts of Al, Si, P and S were on average 6 to 7% larger than all-electron PySCF's, by up to 0.6 eV, and some metals' were off by as large a share or more. A small shift whose initial- and final-state parts nearly cancel can be off by a larger one. A member with unlike atoms of an element gives the sort that its note names. Unless the quantity names an element, that atom can be of another element from one member to the next, as the one that binds comes first. Outside metals each face has its own zero, its vacuum level, so a change of binding energy between faces includes that of their potentials, and spectra wouldn't show it as it stands. Members can differ in their site and coverage, and their own records have the known errors."], "members": [{"member": "SF4", "note": "1s of F, bonded to Al and 2 Ru of the surface; its sort is unchecked against measurements", "r²SCAN": 684.22, "RPBE": 684.17, "PBEsol": 684.31}, {"member": "SF6", "note": "1s of F, bonded to 2 Al of the surface; its sort is unchecked against measurements", "r²SCAN": 684.78, "RPBE": 684.7, "PBEsol": 684.81}], "agreement": {"margin": 0.1, "all methods": {"on_each_member's_sign": {"agree": 2, "disagree": 0}, "on_each_pair's_order": {"agree": 1, "disagree": 0}}, "RPBE against r²SCAN": {"on_each_member's_sign": {"agree": 2, "disagree": 0}, "on_each_pair's_order": {"agree": 1, "disagree": 0}, "mean_difference": -0.065, "mean_absolute_difference_as_percent_of_the_mean_size": 0.0, "mean_absolute_difference_in_changes_between_members_as_percent_of_their_mean_size": 5.4}, "PBEsol against r²SCAN": {"on_each_member's_sign": {"agree": 2, "disagree": 0}, "on_each_pair's_order": {"agree": 1, "disagree": 0}, "mean_difference": 0.06, "mean_absolute_difference_as_percent_of_the_mean_size": 0.0, "mean_absolute_difference_in_changes_between_members_as_percent_of_their_mean_size": 10.7}}}]}